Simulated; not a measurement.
{"property": "XPS core-level shifts at a defect", "host": "α-Al₂O₃", "formula": "Al2O3", "space_group": "R-3c", "defect": "La on a site of Al next to Mg on a site of Al", "symbol": "La_Al–Mg_Al(-1)", "charge": -1, "series": ["Core-level shifts of Mg in α-Al₂O₃", "Core-level shifts of the host's atoms around a guest on a site of Al next to Mg on a site of Al in α-Al₂O₃"], "method": "Every value is calculated by DFT, and not measured, in the plane-wave PAW program VASP 6.6.1. The cell has 190 sites, on a lattice from r²SCAN in our DFT code, with one mean-value k-point, a cutoff of 410 eV and the PAW files Al_GW, La, Mg_GW and O. The start is the lowest state of this charge in an earlier search of many sites, shapes and spins, in r²SCAN and HSE06. Its relaxation is in the meta-GGA r²SCAN, as a closed shell. That state's bonds, charges and core levels are used to choose at most three atoms, within 5.5 Å of the defect. On that structure, r²SCAN, the screened hybrid HSE06 and the GGA PBEsol give each one's binding energy as the difference of two total energies (ΔSCF), without and with a whole core hole. Its electron leaves the cell, the valence electrons relax, and the atoms and the other core electrons are held. The hole has no spin, and there is no spin–orbit coupling. Such an energy holds a constant of the PAW file, so only its shift is given, from a reference in the same supercell. Our own code aligns each cell with the perfect one by its far atoms' core levels, and takes out the potential of a charged defect's images, as Kumagai and Oba's point charges (Phys. Rev. B 89, 195205) in the crystal's calculated static permittivity. Bader charges are from critic2, with the smooth valence density summed in the whole density's basins, so they can differ from all-electron ones. The warm-ups start from neutral atoms' density, which in a charged cell draws a harmless warning from VASP's mixer (BRMIX).", "definitions": "A positive shift is to a higher binding energy. It's that between two peaks of one sample, with one Fermi level, in the limit of few defects. A defect that moves the Fermi level also moves all the peaks together, which isn't counted. A charged defect's own potential is counted, with no screening by free carriers or by a nearby defect of the other sign. The initial-state part is from the Kohn–Sham core level in the ground state, and the screening part is the rest, which is negative where the electrons screen the hole better than at the reference. The final state is the one that an SCF with a closed shell reached, and there are no satellites, widths or intensities. Few atoms lie beside a dilute defect, so a shift doesn't show that its peak could be seen. A small v is a vacancy.", "lab_check": "This method missed its lab check, whose mark was a mean miss of 25%. On 36 shifts of a host's atom with one or two known bonds changed, r²SCAN's mean miss was 0.63 eV, or 56% of the measured shifts' mean size (59% in HSE06 and 52% in PBEsol). Of the 34 that were measured at 0.3 eV or more, it gave 33 the right sign and 1 almost no shift, but it gave the smaller shift of Si–H in silicon the wrong sign. All are lines of O, C, Si, Ge or As, so no metal's line was checked, and none was measured at a lone defect in a bulk crystal. They are of the same bond at a surface, at an interface or in a film, where its strain, screening and charge differ. Our shift was too large in 13 of the 14 where our defect was charged (mostly O–H), and too small in 15 of the 22 where it was neutral. On 6 shifts between two forms of a guest, mostly in heavily doped or implanted samples, r²SCAN's mean miss was 2.55 eV (89%), with every sign right. Most of that miss is from two shifts in SiO₂ between forms of opposite charge, which it made about 2.5 times too large.", "known_error": "In our tests in r²SCAN, a cell about twice as large moved 35 shifts at 16 charged defects by a mean 0.02 eV (1.5% of their mean size) and at most 0.08, and 12 shifts at 6 neutral ones by a mean 0.04 eV (6%) and at most 0.15, at a deep defect in silicon. A cutoff of 600 eV with harder PAW files for the light elements moved 20 shifts by a mean 0.01 eV (0.7%). Like atoms' core levels in the perfect cells differ by up to 0.04 eV, and mostly by under 0.01, so a shift of under 0.1 eV means little. Searching 61 defects again, with three times the random moves, found a lower state at 7 of their 183 stable charges (4%).", "notes": ["La's own line isn't given, as charge that falls into its 4f shell splits that line.", "In our test on one pair of gas molecules, the frozen core of this PAW file for Mg made the Mg 2p shift 13% larger than all-electron ΔSCF's in PySCF.", "In our tests on a few gas molecules, the frozen core of this PAW file for Al put two Al 2p shifts a mean 0.15 eV (12%) off all-electron ΔSCF's in PySCF."], "lines": [{"line": "Mg 2p", "atom": "Mg1", "which": "the defect's own Mg", "neighbours_in_r²SCAN": "6 O at 1.91 to 2.14 Å", "Bader_charge_in_r²SCAN_e": 1.66, "against": "the line of Mg_Al(-1) in the same crystal", "shift_eV": {"r²SCAN": 0.12, "HSE06": 0.12, "PBEsol": 0.11}, "agreement_between_methods": "The three methods agree on the sign. They span 0.01 eV, or 9% of their mean size.", "parts_in_r²SCAN_eV": {"initial_state": 0.15, "screening": -0.03}, "alignment_and_images_included_in_r²SCAN_eV": 0.18, "reference_sites_in_r²SCAN": [{"neighbours": "6 O at 1.95 to 2.09 Å", "Bader_charge_e": 1.66}]}, {"line": "O 1s", "atom": "O5", "which": "the O whose bonds the defect changes most, or one of several such, which is on or near a site of its own, 2.0 Å from the nearest part of the defect", "neighbours_in_r²SCAN": "2 Al at 1.78 to 1.89 Å, 1 Mg at 2.00 Å and 1 La at 2.12 Å", "Bader_charge_in_r²SCAN_e": -1.54, "against": "the line of O in the perfect crystal", "shift_eV": {"r²SCAN": -1.43, "HSE06": -1.41, "PBEsol": -1.36}, "agreement_between_methods": "The three methods agree on the sign. They span 0.07 eV, or 5% of their mean size.", "parts_in_r²SCAN_eV": {"initial_state": -1.29, "screening": -0.14}, "alignment_and_images_included_in_r²SCAN_eV": -0.19, "reference_sites_in_r²SCAN": [{"neighbours": "4 Al at 1.86 to 1.97 Å", "Bader_charge_e": -1.67}]}, {"line": "Al 2p", "atom": "Al15", "which": "of the Al at and around the defect, the one with the largest initial-state shift, which is on or near a site of its own, 2.8 Å from the nearest part of the defect", "neighbours_in_r²SCAN": "6 O at 1.79 to 1.99 Å", "Bader_charge_in_r²SCAN_e": 2.51, "against": "the line of Al in the perfect crystal", "shift_eV": {"r²SCAN": -0.6, "HSE06": -0.6, "PBEsol": -0.58}, "agreement_between_methods": "The three methods agree on the sign. They span 0.02 eV, or 3% of their mean size.", "parts_in_r²SCAN_eV": {"initial_state": -0.6, "screening": 0.0}, "alignment_and_images_included_in_r²SCAN_eV": -0.16, "reference_sites_in_r²SCAN": [{"neighbours": "6 O at 1.86 to 1.97 Å", "Bader_charge_e": 2.51}]}], "structure_in_r²SCAN": {"shape": "One Mg lies on a 6-fold site of Al, with 6 O at 1.91 to 2.14 Å. One La lies 0.57 Å from a 6-fold site of Al, with 9 O at 2.12 to 2.88 Å. Those two atoms are 3.25 Å apart.", "largest_force_eV_per_Å": 0.02, "triplet_above_the_closed_shell_at_this_structure_and_k_point_eV": 6.9, "nearest_and_most_shifted_atoms": {"columns": "atom, x, y and z (Å from the defect's middle), Bader charge (e), and initial-state shift (eV; Al 2p, Mg 2p and O 1s) from its own site in the perfect crystal, or for one of the defect's own atoms from its reference", "rows": ["Mg1 -1.219 0.684 -0.831 +1.66 +0.15", "La2 1.219 -0.683 0.831 +2.04 –", "O3 -2.132 2.161 -1.636 -1.66 -0.91", "O4 -1.928 -0.936 -1.684 -1.66 -0.94", "O5 -0.886 -0.659 0.617 -1.54 -1.29", "O6 0.657 0.776 -1.545 -1.65 -0.52", "O7 -0.342 1.944 0.623 -1.66 -0.65", "O8 -2.741 0.783 0.665 -1.65 -1.17", "O9 2.413 1.086 0.543 -1.58 -0.75", "O10 2.216 -2.573 0.542 -1.58 -0.70", "O11 0.428 0.604 2.804 -1.62 -0.86", "O12 0.527 -2.061 2.802 -1.63 -0.76", "O13 2.787 -0.646 2.792 -1.63 -0.73", "Al14 -1.225 0.698 1.890 +2.51 -0.58", "Al15 -3.526 2.083 -0.277 +2.51 -0.60", "O16 0.374 -2.044 -1.501 -1.67 -0.05"]}, "references": {"Mg_Al(-1)": "One Mg lies on a 6-fold site of Al, with 6 O at 1.95 to 2.09 Å."}, "primitive_cell_Å": ["-4.7596 0.0000 0.0000", "2.3798 -4.1219 0.0000", "-2.3798 1.3740 4.3321"], "supercell_matrix": [[-2, -3, -1], [0, 2, -1], [3, 0, -1]], "nearest_image_Å": 12.7}, "run_times": ["r²SCAN relaxation in VASP, with core levels and a triplet's single point, 2 runs (190 atoms): 739 to 975 s each on 16 vCPUs (AMD EPYC, Intel Xeon).", "r²SCAN relaxation of the perfect cell in VASP, with core levels and Bader charges (190 atoms): 284 s on 16 vCPUs (AMD EPYC).", "r²SCAN single point in VASP, and its Bader charges in critic2, 3 runs (190 atoms): 188 to 227 s each on 16 vCPUs (AMD EPYC, Intel Xeon).", "r²SCAN single points without a core hole and with each, in VASP, from a semilocal warm-up, 4 runs (190 atoms): 305 to 1,727 s each on 16 vCPUs (AMD EPYC, Intel Xeon).", "HSE06 single point without a core hole, in VASP, from a semilocal warm-up, 3 runs (190 atoms): 979 to 1,522 s each on 16 vCPUs (AMD EPYC).", "HSE06 single point with a core hole, in VASP, from a semilocal warm-up, 6 runs (190 atoms): 1,090 to 1,445 s each on 16 vCPUs (AMD EPYC, Intel Xeon).", "PBEsol single points without a core hole and with each, in VASP, from a semilocal warm-up, 4 runs (190 atoms): 177 to 420 s each on 16 vCPUs (AMD EPYC).", "PBEsol single point without a core hole, in VASP, from a semilocal warm-up (190 atoms): 63 s on 16 vCPUs (Intel Xeon)."]}